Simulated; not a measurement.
{"formula": "BaGdAgSe3", "space_group": "Cmcm", "property": "altermagnetism and spin splitting", "method": {"name": "r²SCAN+rVV10", "program": "dft", "known_error": "Its classing of a given order agreed with a second analysis for all 137 antiferromagnets in our tests, so it is as sure as the calculated order and structure."}, "notes": ["In the calculated order, spins are opposed in all of the Gd–Gd pairs at 4.27 Å and in none at 5.37 Å. The real crystal's pattern can be another.", "The remaining notes are on the crystal's structure and ground state.", "The gap in r²SCAN+rVV10 is typically 20 to 30% too narrow, by our tests.", "r²SCAN+rVV10 can choose the wrong magnetic order, or give one to a crystal that really has none."], "values": {"is_altermagnet": false, "largest_spin_moment_within_a_sphere_μB": 6.99, "best_other_order_less_best_altermagnet_meV_per_magnetic_atom": -0.6}, "structure": {"cell": {"a": 4.273, "b": 14.118, "c": 10.734}, "sites": [["Ag", "4c", 0, 0.4691, 0.25], ["Ba", "4c", 0, 0.7501, 0.25], ["Gd", "4a", 0, 0, 0], ["Se", "4c", 0, 0.0793, 0.25], ["Se", "8f", 0, 0.3623, 0.0514]], "relaxed_in": "r²SCAN+rVV10", "starting_structure": "a calculated one, made by putting other elements into a structure from the Materials Project or the Crystallography Open Database and relaxing it with the learned potential PET-OMat"}, "ground_state": {"method": "r²SCAN+rVV10", "program": "dft", "energy_above_hull_meV_per_atom": 0, "magnetic_order": "antiferromagnetic"}, "notes_on_the_results": {"notes": ["It isn't an altermagnet, since a translation takes one spin's atoms to the other's, which makes the two spins' bands the same at every k-point. Of the orders that were searched, the best altermagnet lies 0.6 meV per Gd higher. That compares the best order of each sort on the structure and k-points of the search's rougher runs, and so leaves out what each gains by relaxing."]}}